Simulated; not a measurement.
{"formula": "K3Tl3HgBr8", "space_group": "R-3m", "property": "orbital make-up of the electronic states", "method": {"name": "r²SCAN+rVV10, with Löwdin's projections of the states", "program": "our DFT code", "known_error": "In our tests on 61 crystals, our DFT code and VASP agreed within 0.05 eV on a centre and 1 point on a share nine times in ten, but another choice of orbitals often changes a share by 10 to 60% of itself, and typically moves a centre by 0.1 eV, or by 0.3 for an early metal's d and 0.7 for a metal's p."}, "notes": ["Our DFT code projects the states on free atoms' orbitals, made orthogonal by Löwdin's method, and our own script averages over energy, so counts and shares are approximate.", "A shell's centre is the mean energy of the middle 80% of its filled states, over all its element's atoms, and its marks are the means around their 10% and 90% points. Its count includes its share of the bonds, so a formally empty shell has one too.", "Energies are from the valence-band top, and states are counted down to −17 eV. A shell may have gaps between its marks, so its centre is a mean and needn't be a level. Weight in a distant band can pull a mark far out, and the centre too.", "The shares of the highest filled and the lowest empty state are means over any states that are degenerate with them. Those within 0.3 eV can differ, since a flatter band nearby can outweigh that state.", "These states are calculated without spin–orbit coupling, which would split Br 4p, Hg 5d and Tl 6p.", "The remaining notes are on the crystal's structure and ground state.", "Without spin–orbit coupling, the gap in r²SCAN+rVV10 of a halide of Tl or Pb is typically about 10% too narrow."], "caution": "Some of these results are doubtful; see the notes after them.", "structure": {"cell": {"a": 9.161, "c": 22.914}, "sites": [["K", "9d", 0.5, 0, 0.5], ["Tl", "9e", 0.5, 0, 0], ["Hg", "3b", 0, 0, 0.5], ["Br", "6c", 0, 0, 0.2474], ["Br", "18h", 0.1469, 0.8531, 0.5719]], "relaxed_in": "r²SCAN+rVV10", "starting_structure": "a calculated one from the Alexandria database"}, "values": {"filled_shells": {"K 3p": {"electrons_per_atom": 6.0, "centre_eV": -12.27, "lower_mark_eV": -12.4, "upper_mark_eV": -12.2}, "Tl 6s": {"electrons_per_atom": 2.0, "centre_eV": -3.32, "lower_mark_eV": -4.4, "upper_mark_eV": -0.2}, "Tl 6p": {"electrons_per_atom": 0.8, "centre_eV": null, "lower_mark_eV": null, "upper_mark_eV": -1.3}, "Hg 5d": {"electrons_per_atom": 10.0, "centre_eV": -5.58, "lower_mark_eV": -5.7, "upper_mark_eV": -4.7}, "Br 4p": {"electrons_per_atom": 5.6, "centre_eV": -1.46, "lower_mark_eV": -3.0, "upper_mark_eV": -0.5}}, "shares_within_0.3_eV_of_the_valence_band_top_percent": {"Br 4p": 72, "Tl 6s": 26, "the rest": 2}, "shares_within_0.3_eV_of_the_conduction_band_bottom_percent": {"Br 4p": 38, "the rest": 61}, "shares_of_the_highest_filled_state_percent": {"Br 4p": 74, "Tl 6s": 25, "the rest": 1}, "shares_of_the_lowest_empty_state_percent": {"Br 4p": 36, "Tl 6s": 1, "the rest": 63}}, "ground_state": {"method": "r²SCAN+rVV10", "program": "our DFT code", "energy_above_hull_meV_per_atom": 49, "magnetic_order": "none"}, "notes_on_the_results": {"notes": ["Part of Tl 6p lies far down, among the s bands, which pull its lower mark down to −13.8 eV, and can pull its centre too, which comes out at −3.80 eV, so neither is given as a value.", "The highest energy at which K 3p holds most of the states is −12.14 eV, and the next band begins 2.30 eV above that.", "The rest of the states lies in shells that aren't named, such as most elements' outer s, or in no orbital, as between the atoms. At the conduction-band bottom it is so large that the named shells are a poor description. Most metals' empty p shells aren't projected on, so their neighbours' counts and shares take in part of that weight."]}, "run_times": {"this_property": ["Our DFT code, r²SCAN+rVV10 single point with density of states (15 atoms, 4×4×4 k-mesh, 8×8×8 k-mesh for the density of states): 49 s on 16 vCPUs (Intel Xeon)."]}}